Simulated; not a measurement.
{"formula": "LiMnBr4", "space_group": "P2/m", "property": "relaxed structure and formation energy", "method": {"name": "r²SCAN+U+rVV10 (U = 1.7 eV on Mn)", "program": "dft", "known_error": "On oxides and halides with a U in our tests, it missed measured formation enthalpies by 0.03 eV per atom and volumes by 2% on average. Its competing phases and elements may have used any of our builds. Put on one zero, their energies agreed within 0.13 meV per atom in nine of ten, but about one magnetic run in fifty ended in another state."}, "notes": ["A learned potential took the relaxation's first steps, and DFT finished it. No distortion of lower symmetry was looked for, except any that an order of spins or orbitals brings, so the crystal may be unstable against one.", "The hull is built from a list of measured and predicted phases of these elements, in the same method. Most of those were relaxed by a learned potential and then loosely by DFT, which in a few left the potential's cell as it was.", "The energies of the metals with a U, and of O₂, F₂ and Cl₂, each have a shift that is fitted to measured formation enthalpies.", "The states at the Fermi level are averaged over about 0.1 eV.", "A label such as Br1 counts that element's sites, in the structure's order.", "The formation energy is relative to bcc Li, Mn's fitted energy and solid Br₂.", "r²SCAN+U+rVV10 can choose the wrong magnetic order, or give one to a crystal that really has none."], "caution": "Some of these results are doubtful; see the notes after them.", "structure": {"cell": {"a": 6.436, "b": 3.809, "c": 6.139, "beta": 88.48}, "sites": [["Li", "1a", 0, 0, 0], ["Mn", "1e", 0.5, 0.5, 0], ["Br", "2m", 0.338, 0, 0.7581], ["Br", "2n", 0.1848, 0.5, 0.2382]], "relaxed_in": "r²SCAN+U+rVV10 (U = 1.7 eV on Mn)", "before_relaxation": {"source": "a calculated one from the Alexandria database", "space_group": "P2/m", "cell": {"a": 6.537, "b": 3.843, "c": 6.904, "beta": 91.97}, "sites": [["Li", "1a", 0, 0, 0], ["Mn", "1e", 0.5, 0.5, 0], ["Br", "2m", 0.3299, 0, 0.7842], ["Br", "2n", 0.2057, 0.5, 0.2078]]}}, "values": {"formation_energy_eV_per_atom": -1.16, "energy_above_hull_meV_per_atom": 48, "band_gap_eV": 0.0, "states_at_fermi_level_per_eV_per_atom": 0.16, "unenhanced_sommerfeld_coefficient_mJ_per_K2_per_mol_of_atoms": 0.38, "density_g_per_cm3": 4.21, "volume_Å3_per_atom": 25.07, "magnetic_order": "ferromagnetic", "kind_of_order_is_decided_in_this_method": true, "net_moment_μB_per_formula_unit": 4.0, "dimensions_of_bonding": 2, "is_polar": false, "nearest_neighbours_Å": {"Mn–Br": 2.47, "Li–Br": 2.6}, "neighbours": {"Li": "6 Br (2 at 2.60 and 4 at 2.70 Å) [LiBr₆ octahedron, angles 86 to 94°]", "Mn": "6 Br (2 at 2.47 and 4 at 2.65 Å) [MnBr₆ octahedron]", "Br1": "1 Li at 2.60 Å and 2 Mn at 2.65 Å", "Br2": "1 Mn at 2.47 Å and 2 Li at 2.70 Å"}, "shortest_distances_of_other_pairs_Å": {"Li–Mn": 3.74, "Li–Li": 3.81, "Mn–Mn": 3.81}, "lowest_mixture_of_other_formulas": [{"formula": "Li2MnBr4", "space_group": "Cmmm", "share_of_atoms": 0.583, "formation_energy_eV_per_atom": -1.532, "structure_is_from": "the Materials Project"}, {"formula": "MnBr2", "space_group": "P-3m1", "share_of_atoms": 0.25, "formation_energy_eV_per_atom": -1.259, "structure_is_from": "the Materials Project"}, {"formula": "Br2", "share_of_atoms": 0.167}], "energy_above_that_mixture_meV_per_atom": 48}, "notes_on_the_results": {"notes": ["Through its 6 Br, Li shares edges with 2 Li and 4 Mn. Through its 6 Br, Mn shares edges with 4 Li and 2 Mn.", "The strongest bonds, judged by their lengths, form layers, and the shortest contact between those is Br–Br at 3.75 Å.", "Another structure of this formula, one built by analogy with a form of LiMnCl₄, in space group P-1, lies 9 meV per atom below the crystal. That structure has a formation energy of −1.170 eV per atom and 25.4 Å³ per atom, and is listed with 6 atoms in its primitive cell. On its own mesh of k-points, that structure's gap is 0.5 eV in r²SCAN+U+rVV10 (a full calculation may find another magnetic order, and a gap that differs by about 1 eV).", "Occupations of the d shells' natural orbitals, out of 1 for each spin, with U = 1.7 eV on Mn: Mn, majority 1.00 × 3, 0.99, 0.76 and minority 0.21, 0.14, 0.05 × 2, 0.03.", "The electrons with a U may settle in several states, and this is the lowest that a search found in this cell.", "It has no gap, as the valence and conduction bands overlap, by at least 0.35 eV.", "The crystal comes out as a metal with its U, which suits insulators: a U favours moments, and an order of charges or orbitals that would open a gap can be missed."]}, "run_times": {"relaxation_and_ground_state": ["The learned potential PET-OMat, first guess at the structure, which DFT may not use (6 atoms): 10 s on 4 vCPUs (Intel Xeon).", "r²SCAN+U+rVV10 single point, 16 runs (spin-polarised): from 5 s (6 atoms, 48 k-points) to 52 s (24 atoms, 32 k-points, light settings) on 4 vCPUs, summing to 3.7 min.", "r²SCAN+U+rVV10 single point, 3 runs (12 atoms, spin-polarised, light settings): from 4 s (54 k-points) to 5 s (64 k-points) on 16 vCPUs (AMD EPYC), summing to 14 s.", "r²SCAN+U+rVV10 search for the lowest filling of the orbitals, 2 runs (6 atoms, 18 k-points, spin-polarised, light settings): 7 to 8 s each on 4 vCPUs.", "r²SCAN+U+rVV10 relaxation, 2 runs (6 atoms, spin-polarised): 34 s (216 k-points, 9 steps) and 41 s (240 k-points, 7 steps) on 4 vCPUs (Intel Xeon 6975P-C).", "r²SCAN+U+rVV10 relaxation, 3 runs (spin-polarised, 6 steps): from 20 s (6 atoms, 576 k-points) to 26 s (6 atoms, 560 k-points) on 16 vCPUs, summing to 71 s.", "r²SCAN+U+rVV10 relaxation (24 atoms, 144 k-points, spin-polarised, 5 steps): 5 s on one H100 GPU.", "r²SCAN+U+rVV10 single point with band energies, 3 runs (6 atoms, 576 k-points, spin-polarised): from 17 s (bands at 16 k-points) to 38 s (bands at 400 k-points) on 4 vCPUs, summing to 87 s.", "Together these used 50 vCPU-minutes and 5 s of an H100."]}}